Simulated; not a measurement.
{"formula": "In6SnTe10", "space_group": "C2", "property": "spin–orbit splittings at the band edges", "method": {"name": "r²SCAN with spin–orbit coupling", "program": "dft", "known_error": "In our tests on 11 semiconductors with no atom heavier than tellurium, r²SCAN's split-off energies were typically 5% under the measured ones (in Carrier and Wei, arXiv:cond-mat/0403409), while its gaps are usually too narrow, and its spin splittings have had only one test against measurement (Sakano et al., arXiv:1205.3005)."}, "notes": ["The bands, and so the gap, were made self-consistent with spin–orbit coupling, with no atom moved.", "Coordinates of k are in the reciprocal axes of the conventional cell.", "The remaining notes are on the crystal's structure and ground state.", "Without spin–orbit coupling, a narrow gap in r²SCAN+rVV10 of a compound of Sb, Te, Hg or Tl can be too wide as well as too narrow.", "With spin–orbit coupling a gap in r²SCAN+rVV10 is usually too narrow, so it needn't be nearer the real one than the gap without."], "caution": "The crystal's structure or ground state is in some doubt; see the notes after the results.", "structure": {"cell": {"a": 15.254, "b": 15.056, "c": 10.654, "beta": 90.38}, "sites": [["In", "4c", 0.0378, 0, 0.3295], ["In", "4c", 0.0424, 0.5184, 0.8251], ["In", "4c", 0.1388, 0.206, 0.5749], ["In", "4c", 0.2115, 0.5865, 0.1216], ["In", "4c", 0.2182, 0.8675, 0.1582], ["In", "4c", 0.2476, 0.6368, 0.7472], ["Sn", "4c", 0.1369, 0.3524, 0.2506], ["Te", "2a", 0, 0.3882, 0], ["Te", "2b", 0, 0.316, 0.5], ["Te", "4c", 0.0578, 0.8257, 0.2593], ["Te", "4c", 0.084, 0.1301, 0.1574], ["Te", "4c", 0.1042, 0.5492, 0.3296], ["Te", "4c", 0.1163, 0.6748, 0.9303], ["Te", "4c", 0.132, 0.0202, 0.5651], ["Te", "4c", 0.1625, 0.222, 0.8382], ["Te", "4c", 0.1821, 0.47, 0.666], ["Te", "4c", 0.2029, 0.9237, 0.9066], ["Te", "4c", 0.2214, 0.7718, 0.5695]], "relaxed_in": "r²SCAN+rVV10", "starting_structure": "a guess, made by putting other elements into another crystal's structure, and relaxing or resizing it with learned potentials"}, "values": {"r²SCAN_gap_without_the_coupling_eV": 1.13, "r²SCAN_gap_with_the_coupling_eV": 1.02, "valence_top_at": "near k = (0, 0.38, 0)", "conduction_bottom_at": "near k = (0.04, 0.53, 0.28)", "valence_spin_splitting_meV": 61, "conduction_spin_splitting_meV": 79}, "ground_state": {"method": "r²SCAN+rVV10", "program": "dft", "energy_above_hull_meV_per_atom": 0, "magnetic_order": "none"}, "notes_on_the_results": {"notes": ["Without the coupling, neither edge is a threefold level that lies clear of the other bands, so no split-off energy is given.", "Spins at the valence edge: the band's two branches lie 61 meV apart. The edge lies 0.156 Å⁻¹ from Γ, where time reversal makes them meet, and 67 meV higher than the band there. That is more than the splitting, so the edge has been moved by something else, and no linear coefficient describes it. Close to Γ the band's branches part by 2αk, with α of 0.50 eV Å along [0 1 0], 0.31 along [1 0 −3], and next to nothing at right angles to both, which doesn't count as the edge's.", "Spins at the conduction edge: the band's two branches lie 79 meV apart. The edge is a valley away from the k-points at which time reversal makes them meet, so it has no linear coefficient. Of such points the band comes nearest to the edge at Γ, 152 meV higher, near which its branches part by 2αk, with α of 0.16 eV Å roughly across [1 0 0] and next to nothing along it.", "The remaining notes are on the crystal's structure and ground state.", "The ground state's band edges weren't searched for again with spin–orbit coupling, so its gap with that may be too wide."]}, "run_times": {"this_property": ["r²SCAN single point, 2 runs (34 atoms): 13 s (12 k-points) and 19 s (32 k-points) on 16 vCPUs (AMD EPYC).", "r²SCAN single point with band energies, 5 runs (34 atoms, 12 k-points): from 37 s (bands at 29 k-points) to 2.1 min (bands at 30 k-points) on 16 vCPUs, summing to 5.8 min.", "r²SCAN+SOC single point with band energies (34 atoms, 12 k-points, with a search for the band edges over many further k-points): 16 min on 16 vCPUs (Intel Xeon).", "Together these used 6.0 vCPU-hours."]}}